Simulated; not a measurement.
{"formula": "YSi2", "space_group": "P6/mmm", "property": "relaxed structure and ground state", "method": {"name": "optB86b-vdW", "program": "VASP 6.6.1", "in_general": "The crystal is relaxed with density functional theory in VASP, a plane-wave PAW code, using optB86b-vdW, a nonlocal van der Waals functional, with spin. DFT starts from a learned potential's guess (PET-MAD or PET-OMat) where that lies near the starting structure, and from the starting structure too where the guess goes far. A few collinear magnetic orders are tried wherever a moment survives, and the relaxation keeps the starting symmetry unless such an order lowers it. All this is at 0 K, for perfectly ordered crystals, without zero-point energy, spin–orbit coupling or a Hubbard U. VASP gives the energies, forces and stresses, and our own optimiser moves the atoms and the cell, with the stress corrected for the finite cutoff.", "caveats": ["The real crystal lacks some of its Si. This is the ideal structure, with none missing."]}, "structure": {"cell": {"a": 4.091, "c": 3.929}, "sites": [["Y", "1a", 0, 0, 0], ["Si", "2d", "1/3", "2/3", 0.5]], "relaxed_in": "optB86b-vdW", "starting_structure": "a calculated one from the Materials Project", "before_relaxation": {"space_group": "P6/mmm", "cell": {"a": 4.075, "c": 3.99}, "sites": [["Y", "1a", 0, 0, 0], ["Si", "2d", "1/3", "2/3", 0.5]]}}, "values": {"volume_Å3_per_atom": 18.99, "density_g_per_cm3": 4.23, "formation_energy_eV_per_atom": -0.558, "band_gap_eV": 0.0, "magnetic_order": "none"}, "notes_on_the_results": {"notes": ["Relaxed YSi₂: space group P6/mmm, 3 atoms in the primitive cell, 18.99 Å³ per atom, 4.23 g/cm³", "Neighbours: Y has 12 Si at 3.07 Å. Si has 3 Si at 2.36 Å and 6 Y at 3.07 Å. The shortest Y–Y distance is 3.93 Å.", "Formation energy: −0.558 eV per atom, from hcp Y (space group P6_3/mmc) and Si (space group Fd-3m).", "Magnetism: no moments. No lower state came from starting with parallel spins.", "Band gap (optB86b-vdW): none, so it is a metal. The density of states at the Fermi level, averaged over about 0.1 eV, is 0.67 per eV per atom."]}, "run_times": {"this_calculation": ["VASP, optB86b-vdW single point, 3 runs (3 atoms, light settings): from 11 s (8×8×8 k-mesh) to 21 s (8×8×8 k-mesh, spin-polarised) on 16 vCPUs, summing to 53 s.", "The learned potential PET-OMat, finite-difference Hessian to precondition DFT's relaxation, 2 runs (3 atoms): 6 to 7 s each on 4 vCPUs (Intel Xeon).", "VASP, optB86b-vdW relaxation, 2 runs (3 atoms): 32 s (392 k-points, 3 steps) and 1.8 min (2,366 k-points, 4 steps) on 16 vCPUs (AMD EPYC).", "VASP, optB86b-vdW single point with band energies (3 atoms, 10×10×10 k-mesh, bands at 188 k-points): 34 s on 16 vCPUs (AMD EPYC).", "Together these used 62 vCPU-minutes."]}}